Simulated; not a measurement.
{"formula": "Mg2Co12As7", "space_group": "P-6", "property": "magnetic ground state among collinear orders", "method": {"name": "r²SCAN", "program": "dft", "known_error": "On metals of V to Ni other than oxides and halides in our tests, it told rightly whether a magnet has a net moment or is an antiferromagnet in 82 of 96, made strong magnets' net moments 14% too large on average, and gave moments to 13 of 22 that have no magnetic order. Its competing phases and elements may have used any of our builds. Put on one zero, their energies agreed within 0.13 meV per atom in nine of ten, but about one magnetic run in fifty ended in another state."}, "notes": ["The moments are spins alone, and a site's is that within a sphere whose radius is about 0.4 of its atom's shortest bond.", "A label such as Co1 counts that element's sites, in the structure's order.", "The polarisation is averaged over about 0.1 eV.", "Moments that are too large can reverse the polarisation's sign, as they do in iron.", "r²SCAN puts the magnetic metals Cr, Fe and Co too low in energy beside many of their compounds, so one that has been made can seem unstable, most of all where that element is among its competing phases.", "In our tests r²SCAN made most magnetic metals' net moments too large, a few by over half. A weak moment can be several times too large, and even a large one may not be real."], "caution": "Some of these results are doubtful; see the notes after them.", "structure": {"cell": {"a": 9.206, "c": 3.664}, "sites": [["Mg", "1a", 0, 0, 0], ["Mg", "1d", "1/3", "2/3", 0.5], ["Co", "3j", 0.0963, 0.3905, 0], ["Co", "3j", 0.3873, 0.2138, 0], ["Co", "3k", 0.0503, 0.7663, 0.5], ["Co", "3k", 0.5491, 0.1259, 0.5], ["As", "1e", "2/3", "1/3", 0], ["As", "3j", 0.0841, 0.6291, 0], ["As", "3k", 0.2545, 0.0421, 0.5]], "relaxed_in": "r²SCAN", "starting_structure": "a calculated one from the Alexandria database"}, "values": {"magnetic_order": "ferromagnetic", "kind_of_order_is_decided_in_this_method": true, "net_moment_μB_per_formula_unit": 7.77, "magnetisation_T": 0.34, "site_moments_μB": {"Co1": 0.88, "Co2": 0.46, "Co3": 0.07, "Co4": 1.45}, "spin_polarisation_at_fermi_level_percent": 44, "list_of_orders": [{"order": "parallel spins", "energy_meV_per_magnetic_atom": 0}, {"order": "spins opposed in none of the Co1–Co4 pairs at 2.87 Å, none of the Co4–Co4 pairs at 2.87 Å, none at 3.66 Å and 2/3 of the Co1–Co1 pairs at 4.13 Å", "energy_meV_per_magnetic_atom": 21}, {"order": "spins opposed in none of the Co1–Co4 pairs at 2.87 Å, 2/3 of the Co4–Co4 pairs at 2.87 Å, none at 3.66 Å and 2/3 of the Co1–Co1 pairs at 4.13 Å", "energy_meV_per_magnetic_atom": 57}]}, "ground_state": {"method": "r²SCAN", "program": "dft", "energy_above_hull_meV_per_atom": 82}, "notes_on_the_results": {"notes": ["By their coarse meshes of k-points, the list's energies can be several meV off.", "Another structure of this formula, one from the Materials Project in space group Pnma, lies 7 meV per atom below the crystal.", "This is the lowest state found from 14 collinear starts. The list's distances and energies, per magnetic atom, are from rougher runs with fewer k-points, on the structure relaxed from parallel spins. With the two compared states relaxed and with the full k-points, the best other state lies 20 meV per magnetic atom higher. The list leaves out further states, from +58 up. The atoms that count as magnetic here are half of the Co."]}}